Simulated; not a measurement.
{"material": "amorphous SiO₂/largely crystalline HfO₂ with an oxide layer of 75% Ce and 25% Nb", "family": "dipole layers between amorphous silica and largely crystalline hafnia", "design": {"dopant": "Nb", "codopant": "Ce", "share": 75}, "added_cations_1e14_per_cm2": {"Ce": 5.44, "Nb": 1.81}, "method": "Learned potentials made this structure. NEP89 quenched the two films, and PET-MAD relaxed them, and then, with every mass set to 25 u, melted the middle of the stack at 5000 K, held it at 3200 K for 4.5 ps, cooled it to 1400 K in 9 ps and then to 100 K, and relaxed it. r²SCAN at 500 eV (PAW, Γ point, dipole correction) then relaxed it for up to 12 steps, towards 0.12 eV/Å. Atoms tagged 0 stayed where the potentials put them, and those tagged 2 moved as one body. The undoped stacks' and crystalline oxides' values were calculated beforehand in the DFT code, with the same PAW files. A threshold shift is the vacuum step of a blank, which is the same stack with a layer of HfO₂, less this stack's.", "check_against_measurements": "This method missed its check: for six elements, differences between mean shifts were 0.32 V off, where 0.25 was allowed and predicting no change gives 0.44. That supports a large change's direction, and not its size. The other quantities are unchecked. No measured shift was compared for Ce. No measured shift was compared for Nb.", "limits": "There is no silicon channel, gate metal or fixed charge, and the layer was put at the interface by hand. The potentials have no explicit long-range electrostatics. PET-MAD's energies favour large dipoles more than r²SCAN's do, so it probably exaggerates differences between layers. The slab's free faces can set its gap. The melt's height is fixed by an assumed volume for each oxide, which the added thickness mostly repeats.", "note": "This is one small glass. Its step scatters from glass to glass by 0.6 to 1.2 V, depending on the layer, so only the mean of many is a prediction. A state's shares are as the DFT code divides it among the atoms, and another division would give other shares.", "zero_of_the_shifts": "The blank only adds HfO₂ to HfO₂, which should shift nothing, yet its vacuum step lies 0.26 ± 0.05 V from that of the stack with no layer, for an unknown cause. So the zero of these shifts is unsure by about that much, and those from the blank were mostly more negative than the measured ones.", "threshold_shift_of_all_cells_V": {"mean": -0.548, "standard_error": 0.058, "cells": 121, "mean_from_the_stack_with_no_layer": -0.285}, "r2SCAN": {"vacuum_step_hafnia_less_silica_eV": -0.05, "slab_gap_eV": 1.16, "highest_filled_state_shares": {"O": 0.92, "Si": 0.0, "Hf": 0.06, "Ce": 0.0, "Nb": 0.01}, "lowest_empty_state_shares": {"O": 0.04, "Si": 0.0, "Hf": 0.0, "Ce": 0.96, "Nb": 0.0}, "threshold_shift_V": -0.405, "largest_force_left_eV_per_angstrom": 0.095, "dopants": {"Ce": {"effective_coordination_number": 4.91, "oxygen_bond_angstrom": 2.223, "share_of_its_oxygens_on_Si": 0.56, "share_of_its_oxygens_on_Hf": 0.56}, "Nb": {"effective_coordination_number": 5.86, "oxygen_bond_angstrom": 1.999, "share_of_its_oxygens_on_Si": 0.18, "share_of_its_oxygens_on_Hf": 0.82}}, "Si_O_Si_bridges": 36, "oxygens_on_one_Si": 24, "O_O_bonds": 0}, "structure_from_the_learned_potentials": {"cell_angstrom": [10.5, 10.5, 30.0], "elements": "O O Si Si Si O O O Si O O Si O O Si O Si O Si Si O O O O O Si O Si O O O O Si O Si Si O O Si O O O O Si O O O O O O Si O O Si O O O O O O Si O Si O Si Si O O O Si Si O O O O O O O Hf O O Hf O Hf O Hf Hf O Hf O Hf Hf O O Hf O O O Hf O O O O O O Hf O O Hf O O Hf O O Hf O Hf O Hf O Hf Hf Hf O Hf O Hf O O O Hf O O O O O O O O O Hf O O Hf Ce O O O Ce Ce O O O O O O Ce O O O Nb Ce O Nb Ce O O O O", "tags": "1110001110011001101110100001111000000010001001111010111100111110101110002211112111212211122112112221222112211121111121111221221112121211221111121111111111111111111111111", "positions_angstrom": [[6.175, 1.333, 10.897], [9.605, 0.513, 10.988], [0.612, 6.359, 11.296], [5.177, 0.056, 7.027], [10.236, 8.836, 7.413], [8.065, 0.122, 8.726], [4.414, 2.666, 12.7], [3.881, 1.154, 10.21], [5.741, 2.697, 11.754], [1.141, 4.42, 7.807], [4.697, 5.555, 5.847], [5.304, 7.626, 11.174], [2.553, 0.82, 15.51], [2.021, 5.082, 5.442], [1.091, 3.98, 6.24], [1.127, 5.107, 12.206], [9.201, 6.455, 16.562], [6.965, 6.523, 6.99], [9.062, 9.987, 9.864], [4.851, 5.026, 9.611], [1.086, 6.198, 9.713], [5.476, 10.496, 8.59], [7.993, 6.742, 9.367], [4.266, 1.364, 6.628], [8.49, 2.088, 6.998], [3.159, 6.142, 5.972], [2.283, 10.496, 5.657], [5.227, 0.25, 10.148], [9.479, 6.514, 11.461], [2.394, 9.667, 10.332], [5.043, 6.614, 9.906], [9.384, 10.019, 6.617], [2.674, 8.983, 6.17], [4.204, 9.258, 6.748], [2.622, 1.268, 6.64], [8.585, 3.684, 6.654], [8.774, 4.814, 7.834], [2.877, 6.382, 7.56], [2.396, 0.699, 9.786], [6.706, 0.15, 6.421], [2.934, 7.616, 5.288], [1.292, 8.655, 7.002], [1.256, 10.47, 12.652], [8.154, 0.487, 7.148], [1.854, 2.555, 6.062], [8.328, 8.888, 10.764], [3.234, 4.742, 9.545], [8.106, 1.27, 17.307], [5.404, 4.08, 10.83], [9.471, 7.399, 7.22], [5.667, 10.037, 14.19], [7.084, 4.106, 6.063], [5.216, 9.25, 10.834], [0.433, 1.072, 11.805], [7.07, 2.871, 12.637], [6.784, 7.142, 11.691], [10.009, 3.853, 5.807], [5.543, 4.683, 8.21], [1.419, 4.104, 18.78], [1.281, 7.662, 11.949], [8.182, 7.293, 10.868], [4.471, 4.776, 14.403], [1.643, 3.798, 17.191], [2.164, 1.002, 8.2], [5.649, 3.682, 18.023], [2.068, 5.464, 8.623], [1.923, 6.991, 18.808], [1.366, 1.646, 10.601], [4.123, 9.836, 13.66], [8.352, 6.4, 7.853], [6.032, 5.204, 6.737], [10.206, 9.215, 8.994], [9.358, 3.347, 23.067], [1.852, 10.208, 22.448], [10.318, 1.754, 21.344], [2.185, 8.091, 14.965], [0.194, 8.763, 20.246], [2.695, 10.4, 19.778], [3.294, 8.608, 22.897], [5.106, 5.112, 17.466], [4.878, 1.553, 21.152], [8.707, 8.596, 19.234], [9.936, 8.691, 24.712], [5.953, 3.588, 22.065], [1.882, 1.613, 24.373], [3.063, 1.571, 22.71], [1.414, 7.295, 16.636], [5.049, 5.706, 21.849], [3.318, 9.495, 15.835], [4.112, 3.39, 22.863], [8.669, 1.428, 22.862], [0.741, 0.17, 20.523], [7.406, 6.866, 22.236], [6.793, 4.764, 23.607], [5.998, 10.42, 21.743], [2.459, 5.193, 20.757], [9.749, 7.041, 22.826], [7.195, 7.754, 24.638], [5.92, 6.628, 23.686], [5.516, 2.525, 16.904], [9.863, 10.183, 22.572], [1.487, 3.563, 22.573], [1.963, 8.659, 24.527], [6.794, 2.235, 23.095], [9.103, 5.245, 17.654], [0.609, 6.934, 24.287], [1.706, 6.823, 22.588], [5.14, 9.225, 20.101], [5.964, 7.36, 20.71], [4.076, 7.362, 12.199], [1.875, 5.038, 24.596], [6.266, 0.362, 17.066], [0.898, 1.338, 18.688], [9.888, 7.784, 17.29], [3.973, 1.429, 19.325], [7.593, 8.917, 20.885], [8.702, 5.251, 22.828], [7.178, 9.111, 17.83], [0.804, 3.348, 20.591], [2.428, 2.061, 20.765], [0.964, 6.902, 20.655], [3.006, 5.184, 22.888], [0.494, 3.396, 24.267], [7.119, 3.675, 18.692], [8.365, 8.551, 23.233], [9.878, 1.431, 24.555], [3.394, 8.677, 19.042], [10.178, 5.026, 21.09], [5.536, 9.171, 15.625], [7.362, 10.344, 23.231], [3.299, 5.312, 18.832], [9.899, 5.222, 24.608], [4.283, 10.459, 17.699], [5.379, 8.399, 22.45], [7.588, 4.522, 21.092], [2.815, 8.105, 20.975], [3.924, 6.774, 23.948], [4.29, 0.032, 23.135], [2.982, 2.888, 17.193], [7.719, 6.705, 15.994], [2.585, 9.052, 12.234], [1.771, 9.27, 17.292], [7.614, 1.236, 20.946], [0.67, 10.281, 24.161], [0.073, 4.042, 14.154], [6.152, 1.171, 18.95], [2.224, 5.334, 16.858], [5.853, 1.003, 14.989], [3.457, 4.912, 12.79], [5.999, 7.216, 17.119], [7.218, 6.704, 19.156], [9.281, 0.1, 19.243], [10.425, 6.12, 15.527], [4.546, 6.831, 19.324], [10.287, 2.181, 12.78], [9.555, 6.762, 19.73], [8.228, 1.419, 13.718], [3.818, 7.808, 17.1], [8.792, 3.297, 14.622], [9.395, 3.206, 19.427], [8.099, 1.728, 19.172], [3.915, 2.514, 15.125], [4.515, 3.534, 19.278], [8.64, 5.062, 19.506], [0.278, 0.752, 16.828], [0.47, 3.133, 16.334], [2.198, 3.595, 14.16], [6.979, 9.984, 13.309], [9.663, 0.503, 15.148]]}, "structure_after_r2SCAN": {"cell_angstrom": [10.5, 10.5, 30.0], "elements": "O O Si Si Si O O O Si O O Si O O Si O Si O Si Si O O O O O Si O Si O O O O Si O Si Si O O Si O O O O Si O O O O O O Si O O Si O O O O O O Si O Si O Si Si O O O Si Si O O O O O O O Hf O O Hf O Hf O Hf Hf O Hf O Hf Hf O O Hf O O O Hf O O O O O O Hf O O Hf O O Hf O O Hf O Hf O Hf O Hf Hf Hf O Hf O Hf O O O Hf O O O O O O O O O Hf O O Hf Ce O O O Ce Ce O O O O O O Ce O O O Nb Ce O Nb Ce O O O O", "tags": "1110001110011001101110100001111000000010001001111010111100111110101110002211112111212211122112112221222112211121111121111221221112121211221111121111111111111111111111111", "positions_angstrom": [[6.176, 1.473, 10.828], [9.597, 0.607, 10.907], [0.525, 6.466, 11.155], [5.177, 0.056, 7.027], [10.236, 8.836, 7.413], [8.065, 0.122, 8.726], [4.367, 2.786, 12.56], [3.894, 1.258, 10.144], [5.725, 2.836, 11.666], [1.141, 4.42, 7.807], [4.697, 5.555, 5.847], [5.238, 7.751, 11.124], [2.538, 1.189, 15.253], [2.021, 5.082, 5.442], [1.091, 3.98, 6.24], [1.119, 5.223, 12.013], [9.193, 6.84, 16.183], [6.965, 6.523, 6.99], [9.073, 10.006, 9.855], [4.846, 5.136, 9.567], [1.045, 6.281, 9.602], [5.476, 10.496, 8.59], [7.928, 6.795, 9.339], [4.266, 1.364, 6.628], [8.49, 2.088, 6.998], [3.159, 6.142, 5.972], [2.283, 10.496, 5.657], [5.231, 0.345, 10.126], [9.393, 6.486, 11.393], [2.388, 9.773, 10.414], [4.973, 6.725, 9.851], [9.384, 10.019, 6.617], [2.674, 8.983, 6.17], [4.204, 9.258, 6.748], [2.622, 1.268, 6.64], [8.585, 3.684, 6.654], [8.774, 4.814, 7.834], [2.877, 6.382, 7.56], [2.405, 0.76, 9.794], [6.706, 0.15, 6.421], [2.934, 7.616, 5.288], [1.292, 8.655, 7.002], [1.141, 10.648, 12.639], [8.154, 0.487, 7.148], [1.854, 2.555, 6.062], [8.362, 8.915, 10.785], [3.228, 4.798, 9.576], [8.031, 1.634, 16.922], [5.418, 4.233, 10.785], [9.471, 7.399, 7.22], [5.644, 10.301, 13.936], [7.084, 4.106, 6.063], [5.275, 9.355, 10.812], [0.391, 1.235, 11.72], [7.027, 3.089, 12.556], [6.702, 7.21, 11.652], [10.009, 3.853, 5.807], [5.543, 4.683, 8.21], [1.313, 4.573, 18.459], [1.097, 7.79, 11.827], [8.112, 7.333, 10.845], [4.524, 4.976, 14.093], [1.643, 4.116, 16.942], [2.164, 1.002, 8.2], [5.633, 4.086, 17.696], [2.068, 5.464, 8.623], [1.873, 7.359, 18.416], [1.38, 1.769, 10.551], [4.103, 10.105, 13.419], [8.352, 6.4, 7.853], [6.032, 5.204, 6.737], [10.206, 9.215, 8.994], [9.302, 3.755, 22.68], [1.796, 10.616, 22.061], [10.254, 2.139, 20.98], [2.141, 8.497, 14.526], [0.168, 9.148, 19.861], [2.633, 10.807, 19.392], [3.239, 9.016, 22.51], [5.078, 5.486, 17.084], [4.791, 1.945, 20.752], [8.68, 8.996, 18.871], [9.881, 9.099, 24.324], [5.877, 4.009, 21.655], [1.827, 2.021, 23.986], [3.008, 1.979, 22.323], [1.423, 7.621, 16.275], [4.997, 6.125, 21.456], [3.311, 9.874, 15.534], [4.056, 3.798, 22.476], [8.614, 1.836, 22.475], [0.685, 0.548, 20.189], [7.351, 7.276, 21.849], [6.738, 5.172, 23.22], [5.93, 10.841, 21.363], [2.433, 5.619, 20.39], [9.693, 7.449, 22.439], [7.14, 8.162, 24.251], [5.864, 7.036, 23.299], [5.467, 2.912, 16.594], [9.807, 10.591, 22.185], [1.432, 3.971, 22.186], [1.908, 9.067, 24.14], [6.732, 2.64, 22.643], [9.068, 5.625, 17.26], [0.553, 7.342, 23.9], [1.65, 7.231, 22.201], [5.099, 9.615, 19.71], [5.92, 7.763, 20.338], [3.987, 7.491, 12.124], [1.819, 5.446, 24.209], [6.238, 0.676, 16.783], [0.831, 1.779, 18.402], [9.901, 8.15, 16.907], [3.853, 1.877, 18.913], [7.551, 9.308, 20.488], [8.647, 5.659, 22.441], [7.147, 9.462, 17.493], [0.724, 3.722, 20.232], [2.382, 2.493, 20.379], [0.907, 7.28, 20.273], [2.95, 5.592, 22.5], [0.439, 3.804, 23.88], [7.13, 4.063, 18.279], [8.309, 8.959, 22.846], [9.823, 1.839, 24.168], [3.351, 9.08, 18.697], [10.123, 5.422, 20.711], [5.516, 9.437, 15.356], [7.306, 10.752, 22.844], [3.273, 5.712, 18.515], [9.843, 5.63, 24.221], [4.225, 10.807, 17.338], [5.324, 8.807, 22.062], [7.521, 4.937, 20.68], [2.773, 8.505, 20.589], [3.869, 7.182, 23.561], [4.235, 0.44, 22.748], [2.958, 3.164, 17.128], [7.71, 7.127, 15.619], [2.392, 9.131, 12.358], [1.724, 9.619, 16.907], [7.583, 1.62, 20.541], [0.615, 10.689, 23.774], [0.016, 4.302, 13.944], [6.095, 1.568, 18.589], [2.235, 5.616, 16.484], [5.781, 1.267, 14.737], [3.402, 5.067, 12.518], [5.968, 7.549, 16.778], [7.153, 7.06, 18.756], [9.256, 0.48, 18.834], [10.428, 6.457, 15.167], [4.513, 7.237, 18.93], [10.233, 2.417, 12.604], [9.499, 7.158, 19.353], [8.216, 1.635, 13.588], [3.715, 8.119, 16.709], [8.785, 3.556, 14.49], [9.354, 3.594, 19.056], [8.054, 2.124, 18.788], [3.934, 2.863, 14.904], [4.582, 3.994, 19.01], [8.607, 5.452, 19.124], [0.303, 1.063, 16.552], [0.52, 3.419, 16.05], [2.216, 3.897, 13.937], [6.984, 10.231, 13.114], [9.637, 0.687, 14.902]]}, "run_times": ["melt and quench of 2 cells with the learned potential PET-MAD, 64 runs (169 atoms): 2,095 to 5,695 s each on 4 vCPUs (AMD EPYC, Intel Xeon).", "r²SCAN relaxation, 127 runs (169 atoms): 546 to 6,864 s each on 16 vCPUs (AMD EPYC, Intel Xeon).", "HSE06 single point, 4 runs (169 atoms): 672 to 1,962 s each on 16 vCPUs (AMD EPYC, Intel Xeon).", "r²SCAN relaxation, with no result as it passed its time limit: 21,604 s on 16 vCPUs (Intel Xeon)."]}